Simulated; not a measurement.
{"step": "MoCp(NO)* → Mo(NO)* + (Cp)*", "abbreviations": {"Cp": "cyclopentadienyl, C5H5"}, "face": "Mo(321)", "about": "Part of a network of reactions for the thermal atomic layer deposition of Mo on itself. The slab was cut from the crystal at rev-vdW-DF2's lattice (a = 3.149 Å), and is 8.2 Å thick, with its lowest 45% of atoms held. It has narrow (110) terraces, between close-packed steps. In rev-vdW-DF2's tests of this slab with Cl, CO and an adatom, a finer k-mesh than the energies' moved an energy of adsorption by up to 0.02 eV (0.9%), a wider cell (where the site was the same) by 0.010 eV (0.5%), and more held layers by 0.007 eV (0.4%), where the percentages are of those energies' mean size.", "method": "Plane-wave PAW DFT in our DFT code. rev-vdW-DF2 made the structures and vibrations, from starts that learned potentials proposed, and r²SCAN+rVV10, optB88-vdW and RPBE are single points on those structures. optB88-vdW is close kin to rev-vdW-DF2, so their agreement shows little, and RPBE has no dispersion, so it binds large fragments too weakly. A star marks what is adsorbed. Each fragment is alone in its cell on a clean face, where a film that grows is crowded and rough. Energies are electronic, with no zero-point energy unless they say so. The slab is Mo66, with its lowest 30 atoms held, in a cell of 1.11 nm² by 25 Å, with a dipole correction. Its k-mesh is 2×2 shifted for structures and 3×3 for energies, which are extrapolated from a Gaussian smearing of 0.2 eV. Each energy had a search for lower electronic states. rev-vdW-DF2's also tested for a magnet, and the other methods have spin only where it found one. Wavenumbers are with the slab held still, so by the reduced mass the stretch of a bond to one of its atoms is too low, by up to about half where that atom is much the lighter. Reactants and products are each at their lowest found, and apart, from runs that aren't among those timed here. Atoms count as bonded within 1.22 times the sum of their covalent radii plus 0.1 Å, and hollows of different stacking aren't told apart.", "search": "The learned potential PET-MAD began 32 scans, and refined the lowest, which it also tried at 24 other places. Another learned potential climbed from 32 copies of the lowest tops. DFT tried 3 of the lowest paths, and a lower one may exist. Moves between sites and conformers are taken to be faster than the step. One calculator jumped between all these structures, which is the likely cause of any warning on its trajectory's energy.", "known_errors": ["Against 15 barriers of small molecules on Ru, Rh, Ir and NiAl, derived from measurements (three are those of functionals that match molecular beams, one of them RPBE), the mean absolute error was 0.41 eV (46% of the mean size) in rev-vdW-DF2, 0.50 (55%) in r²SCAN+rVV10, 0.35 (39%) in optB88-vdW and 0.16 (18%) in RPBE. On average rev-vdW-DF2 put the 7 from the gas 0.56 eV (77%) too low, the 5 splittings on the surface 0.29 eV (31%) too low and the 3 recombinations 0.28 eV (22%) too high. In rev-vdW-DF2, 29 differences between them of over 0.2 eV (0.87 on average) were 58% off, and 86% had the right sign. So rev-vdW-DF2 missed our pass mark (0.2 eV and 25%, with differences under 50% off and 85% right in sign). RPBE met it. Trends between faces are barely tested. No measured case had a halogen, a precursor or a large ligand, or was on Mo or a silicide.", "In all 26 whole reactions that were checked against tabulated enthalpies (of metal halides, carbonyls and RuO₄), all four methods put the way from the gaseous precursor to the film too far uphill, by a mean 1.6 to 1.9 eV a molecule (47% to 57% of the mean size). Their spread doesn't show this error, and how it's shared among the steps is unknown.", "A random 162 steps were searched again on PET-MAD alone, about three times as hard and from another seed. In rev-vdW-DF2 its top was over 0.1 eV lower (about 14% of a typical barrier) in 24, and that much higher in 11. Only 10 of the lower ones were converged saddles that lead to the products, and those were at most 0.5 eV lower.", "As a test of the program alone, VASP made r²SCAN+rVV10 single points on the same structures for 1099 steps of smaller fragments without spin. Its barriers differed from our DFT code's by a mean 0.004 eV (0.6% of their mean size), and by at most 0.03."], "outcome": "The top is a saddle that was converged on DFT's forces, with a negative curvature along its mode. DFT relaxations from its two sides gave the structures before and after it. Those could stop at 0.05 eV/Å, so either may be a shelf and no true minimum. It's the highest point of a path of several stages, not all of which DFT followed.", "top_above_the_reactants_eV": {"rev-vdW-DF2": 0.93, "r²SCAN+rVV10": 0.9, "optB88-vdW": 0.7, "RPBE": 0.26, "range": "0.67 eV, 96% of their mean size (0.23 eV without RPBE)"}, "reaction_energy_eV": {"rev-vdW-DF2": -0.23, "r²SCAN+rVV10": -0.27, "optB88-vdW": -0.43, "RPBE": -0.77, "range": "0.54 eV, 127% of their mean size (0.20 eV without RPBE)", "signs": "agree"}, "rates": {"about": "By transition-state theory, at kT/h over the highest in free energy of the top and the two sides, with no tunnelling, diffusion or count of equivalent paths. Where two fragments meet, a constant is per site, and is to be multiplied by both coverages. The adsorbate's atoms vibrate harmonically on a rigid slab, with imaginary modes and those under 50 cm⁻¹ raised to that, which understates the entropy of what is loosely bound.", "°C": [200, 300, 400], "forward": {"rev-vdW-DF2_zero_point_change_to_the_top_eV": 0.1, "rev-vdW-DF2_prefactor_over_the_top_at_300_°C_per_s": "6.6e+13", "log10_rate_constant_per_s": {"rev-vdW-DF2": [2.9, 4.8, 6.2], "r²SCAN+rVV10": [3.2, 5.1, 6.4], "optB88-vdW": [5.3, 6.8, 7.9], "RPBE": [10.0, 10.7, 11.2], "range": [7.1, 5.9, 5.0], "range_without_RPBE": [2.4, 2.0, 1.7]}}, "backward": {"rev-vdW-DF2_zero_point_change_to_the_top_eV": 0.01, "rev-vdW-DF2_prefactor_over_the_top_at_300_°C_per_s": "4.0e+12", "log10_rate_constant_per_s": {"rev-vdW-DF2": [0.2, 2.4, 3.9], "r²SCAN+rVV10": [0.1, 2.3, 3.8], "optB88-vdW": [0.5, 2.6, 4.1], "RPBE": [1.6, 3.5, 4.9], "range": [1.5, 1.2, 1.1], "range_without_RPBE": [0.4, 0.3, 0.3]}}}, "in_rev-vdW-DF2": {"apart": {"MoCp(NO)*": "Mo to 6 Mo; C to 1 Mo (×2); C to 3 Mo; H to 1 Mo; C to 2 Mo (×2); N to 3 Mo; O to 1 Mo", "Mo(NO)*": "Mo to 6 Mo; N to 3 Mo; O to 1 Mo", "(Cp)*": "C to 1 Mo (×4); C to 2 Mo"}, "along_the_path": {"before": {"eV_against_the_top_on_the_structures_mesh": -0.54, "parting_Mo1–C10_Å": 2.66, "bonded": "Mo to 6 Mo; C to 1 Mo (×5); N to 3 Mo; O to 1 Mo"}, "top": {"eV_against_the_top_on_the_structures_mesh": 0.0, "parting_Mo1–C10_Å": 3.52, "bonded": "Mo to 6 Mo; C to 1 Mo (×4); C to 2 Mo; N to 2 Mo; O to 1 Mo"}, "after": {"eV_against_the_top_on_the_structures_mesh": -0.71, "parting_Mo1–C10_Å": 4.2, "bonded": "Mo to 6 Mo; C to 1 Mo (×5); N to 2 Mo; O to 1 Mo"}}, "at_the_top": {"bonds_to_the_slab_Å": {"Mo1–Mo(s)": [2.37, 2.59, 2.71, 3.16, 3.17, 3.29], "C2–Mo(s)": [2.41], "C4–Mo(s)": [2.32, 2.68], "C6–Mo(s)": [2.31], "C8–Mo(s)": [2.36], "C10–Mo(s)": [2.43], "N12–Mo(s)": [2.12, 2.14], "O13–Mo(s)": [2.01]}, "own_bonds_Å": {"C2–C4": 1.44, "C4–C6": 1.44, "C6–C8": 1.43, "C2–C10": 1.41, "C8–C10": 1.44, "Mo1–N12": 2.02, "N12–O13": 1.39}, "bader_charge_e": -1.43, "bader_charges_e": {"Mo1": 0.32, "C2": -0.12, "C4": -0.22, "C6": -0.13, "C8": -0.19, "C10": -0.11, "N12": -0.68, "O13": -0.6}, "work_function_eV": {"clean": 4.45, "with_it": 4.23}, "d_band_centre_of_the_bonded_atoms_when_clean_eV": -0.18, "largest_move_of_a_slab_atom_Å": 0.29, "wavenumbers_cm-1": "42i 59 72 90 133 155 204 243 265 297 313 331 419 440 561 571 757 770 782 790 812 857 858 869 966 972 1023 1039 1079 1220 1314 1334 1382 1389 2970 3055 3101 3135 3137", "structure_Å": "Mo1 0.00 0.00 0.68; C2 -3.98 1.83 2.26; H3 -3.81 2.90 2.23; C4 -5.26 1.17 2.22; H5 -6.24 1.66 2.36; C6 -5.02 -0.25 2.30; H7 -5.79 -1.02 2.38; C8 -3.61 -0.45 2.37; H9 -3.12 -1.40 2.59; C10 -2.98 0.84 2.36; H11 -1.91 1.04 2.45; N12 -0.64 -1.72 1.53; O13 -0.20 -2.90 2.13; Mo(s) -2.04 1.25 -1.40; Mo(s) -0.11 -0.63 -1.60; Mo(s) 1.01 1.90 -0.77; Mo(s) 2.84 -0.03 -0.70; Mo(s) -2.22 -1.45 0.14; Mo(s) -0.07 -3.25 0.15; Mo(s) -4.18 0.49 0.28; Mo(s) -6.14 2.38 -0.01"}}, "notes_on_the_results": {"doubts": ["Mo(NO)* has a ligand that touches its Mo only by another atom than the usual N, which is 3.20 Å away."]}, "run_times": ["a search for a fragment's poses with the learned potential PET-MAD (79 atoms): 927 s on 16 vCPUs (AMD EPYC).", "a search for a step's saddles with the learned potential PET-MAD (79 atoms): 2,017 s on 16 vCPUs (Intel Xeon).", "rev-vdW-DF2 search for a saddle and its ends in our DFT code, with the learned potential PET-MAD choosing the steps (79 atoms): 3,731 s on 16 vCPUs (Intel Xeon).", "rev-vdW-DF2 relaxation of a slab in our DFT code (66 atoms): 29 s on 16 vCPUs (AMD EPYC).", "rev-vdW-DF2 single point on a slab in our DFT code, with a search for lower electronic states, 3 runs (66 to 79 atoms): 16 to 452 s each on 16 vCPUs (AMD EPYC, Intel Xeon).", "r²SCAN+rVV10 single point on a slab in our DFT code, with a search for lower electronic states, 2 runs (66 to 79 atoms): 117 to 129 s each on 16 vCPUs (AMD EPYC).", "optB88-vdW single point on a slab in our DFT code, with a search for lower electronic states, 2 runs (66 to 79 atoms): 36 to 58 s each on 16 vCPUs (AMD EPYC).", "RPBE single point on a slab in our DFT code, with a search for lower electronic states, 2 runs (66 to 79 atoms): 34 to 48 s each on 16 vCPUs (AMD EPYC).", "searches for saddles and their ends with a learned potential, and not DFT (79 atoms): 39 s on one shared H100.", "rev-vdW-DF2 force constants of an adsorbate by finite differences in our DFT code, 3 runs (79 atoms): 559 to 1,525 s each on 16 vCPUs (AMD EPYC, Intel Xeon)."]}